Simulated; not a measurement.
{"formula": "Ba2YbTaO6", "space_group": "Fm-3m", "property": "the electronic and static permittivities, Born charges and optical vibrations at Γ", "method": {"name": "the dielectric response, starting from the crystal as relaxed in r²SCAN0", "program": "our DFT code", "as_run": ["A magnet's response isn't set up here in r²SCAN0, so the crystal was relaxed again in r²SCAN. Its cell is then 1.2% larger, and its gap on the k-mesh is 0.89 eV."], "in_general": "Perturbation theory gives the electronic permittivity and, except in most magnets, the Born charges. Where it can't take the ground state's functional, another stands in. Harmonic vibrations give the ions' part. Against measurements, r²SCAN's electronic permittivity was typically 5% off (HSE06's 2%), at worst 31% high or 66% low, and the top frequency 3%. Across 120 crystals, r²SCAN's static permittivity was typically 4% off below 20, and 21% above. Our DFT code gives the electrons' response and force constants. A repeat uses VASP. Our own scripts take slopes where runs give only forces or Berry phases, impose symmetry and sum rules, find the modes, and apply Gonze and Lee's formulas."}, "values": {"electronic_permittivity": null, "static_permittivity": null, "refractive_index": null, "birefringence": null, "lowest_optical_vibration_at_Γ_in_cm⁻¹": null, "highest_vibration_at_Γ_without_the_longitudinal_shift_in_cm⁻¹": null, "highest_vibration_at_Γ_with_the_longitudinal_shift_in_cm⁻¹": null}, "structure": {"cell": {"a": 8.366}, "sites": [["Ba", "8c", 0.25, 0.25, 0.25], ["Yb", "4a", 0, 0, 0], ["Ta", "4b", 0.5, 0.5, 0.5], ["O", "24e", 0.263, 0, 0]], "relaxed_in": "r²SCAN0", "starting_structure": "a measured one from the Crystallography Open Database"}, "notes_on_the_results": {"notes": ["Permittivity: no result. A magnet's response isn't set up here in r²SCAN0, so the crystal was relaxed again in r²SCAN. Its cell is then 1.2% larger, and its gap on the k-mesh is 0.89 eV. This run in r²SCAN, on its own k-mesh, didn't regain the gap that the ground state's run has."]}, "run_times": {"this_calculation": ["Our DFT code, r²SCAN relaxation, 2 runs (10 atoms, 7×7×7 k-mesh, spin-polarised): 75 s (2 steps) and 1.9 min (10 steps) on 16 vCPUs (Intel Xeon).", "Our DFT code, r²SCAN single point (10 atoms, 400 k-points, spin-polarised): 1.8 min on 4 vCPUs (Intel Xeon).", "Our DFT code, r²SCAN single point with band energies, 2 runs (10 atoms, 7×7×7 k-mesh, spin-polarised): 28 s (bands at 102 k-points) and 31 s (bands at 40 k-points) on 16 vCPUs (Intel Xeon).", "Our DFT code, r²SCAN finite-difference Γ-point phonons with their ground state, stopped by an error (10 atoms, 196 k-points, spin-polarised): 29 s on 16 vCPUs (Intel Xeon).", "Together these used 81 vCPU-minutes."]}}